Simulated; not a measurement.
{"formula": "Cu2CdSnSe4", "space_group": "I-42m", "property": "lattice thermal conductivity", "of": {"temperature_K": 600}, "method": {"name": "the phonons' Boltzmann equation with three-phonon, four-phonon and isotope scattering but none by electrons, and wave-like tunnelling between branches, on forces from r²SCAN", "program": "The DFT code, phono3py 4.13 and FourPhonon 1.3, with our own scripts for the force constants", "known_error": "In our tests near 300 K, some in PBEsol, crystals that were too anharmonic for this method or had imaginary modes came out at 0.3 to 4 times the measured value."}, "notes": ["In r²SCAN the crystal has no gap, or one of under 0.1 eV. Heat that electrons carry, which is most of a good metal's, is left out, and so is their scattering of phonons. In our test, InAs, InSb and black phosphorus, whose calculated gaps are under 0.1 eV, came within 13% of their measured conductivities. Cu, TiC and θ-TaN came within 15% of the lattice's part in published calculations that have that scattering, but W was 4 times as high. Al was about 2 to 3.5 times as high as published even without it. TiN, HfN, TaC and NbC, which were checked for their high values, were 4 to 9 times as high as published lattice parts.", "The supercells' electrons are smeared by 0.2 eV, which weakens any anomaly that comes from the Fermi surface.", "Wavevectors q are in the reciprocal axes of the conventional cell.", "The values leave out spin–orbit coupling.", "The remaining notes are on the crystal's structure and ground state.", "r²SCAN puts Cu's and Ag's filled d levels too high, so such a compound's gap is typically 0.6 to 1.1 eV too narrow, and can close."], "caution": "Some of these results are doubtful; see the notes after them.", "structure": {"cell": {"a": 5.853, "c": 11.467}, "sites": [["Cu", "4d", 0, 0.5, 0.25], ["Cd", "2a", 0, 0, 0], ["Sn", "2b", 0, 0, 0.5], ["Se", "8i", 0.2441, 0.2441, 0.3595]], "relaxed_in": "r²SCAN", "starting_structure": "a measured one from the Crystallography Open Database"}, "values": {"conductivity_W_per_m_K": null}, "measured": ["The measured thermal conductivity of the lattice is 2.9 W/(m K), at room temperature, by laser flash, on a polycrystal (Wang et al., Scientific Reports, 2015).", "Defects scatter too, so a real sample's value tends to lie below a perfect crystal's."], "ground_state": {"method": "r²SCAN", "program": "dft", "energy_above_hull_meV_per_atom": 7, "magnetic_order": "none"}, "notes_on_the_results": {"notes": ["The conductivity isn't settled, since in displacements as large as thermal motion's at 600 K the cubic forces are 32.4% of the harmonic ones, and we trust force constants of the lattice at rest only up to 30%. The fitted force constants give no imaginary phonon.", "Its phonons' widths are on average 10.7% of their frequencies, where we trust this perturbation theory only up to 8%. The solution itself came to 2.26 W/(m K), as a mean over directions. That and the figures below may be far off, and count as no values. In our tests, crystals that were too anharmonic mostly came out at 0.4 to 0.9 times their measured conductivities, but CuI at 4 times. The force constants were fitted to the forces in 140 randomly displaced supercells, without the long-range forces of Born charges, which need a gap.", "By direction, the solution came to 2.37 W/(m K) in the plane of a and b, and 2.04 along c.", "The heat capacity is 1.67 MJ/(m³ K). In displacements as large as classical thermal motion's, the cubic forces are 32% of the harmonic ones. The strongest bonds set that figure, which says little of a loosely held atom. Over all the modes, most of which carry little heat, the phonons' widths are on average 10.7% of their frequencies. Four-phonon collisions make 36% of the scattering of those that carry the heat.", "Half of the heat is carried by phonons below 25 cm⁻¹, and nine tenths below 69, in a spectrum that reaches 238 and whose widest gap runs from 195 to 214. Half is carried by free paths of over 82 nm, in modes that hold 0.44% of the heat capacity. Half is carried by phonons that are faster than 2.0 km/s, and half by those that live longer than 43 ps. These medians follow whichever modes still carry the heat, so more scattering can raise them.", "By frequency, 32% of the heat is carried below 20 cm⁻¹, and from there, in steps of 10 cm⁻¹, the shares are 31, 18, 5, 2, 3, 3 and 3%, with 4% above 90. By branch, counted from the lowest at each wavevector, the first 6 carry 36, 30, 19, 1, 1 and 2%, and the other 18 together 11%.", "These are the 8 modes with the largest shares of the heat on this mesh of 1,210 wavevectors, each with its number of equivalent wavevectors, its frequency, speed and lifetime, and their joint share: branch 3 at q = (1/11, 0, 0), ×4, 19 cm⁻¹, 3.7 km/s, 79 ps, 6.2%; branch 3 at q = (0, 0, 1/5), ×2, 21 cm⁻¹, 3.6 km/s, 93 ps, 4.1%; branch 2 at q = (1/11, 0, 1/5), ×8, 18 cm⁻¹, 2.2 km/s, 72 ps, 3.8%; branch 1 at q = (1/11, 0, 0), ×4, 12 cm⁻¹, 2.2 km/s, 130 ps, 3.6%; branch 2 at q = (1/11, 0, 0), ×4, 12 cm⁻¹, 2.3 km/s, 110 ps, 3.4%; branch 1 at q = (1/11, 0, 1/5), ×8, 12 cm⁻¹, 1.5 km/s, 130 ps, 3.0%; branch 3 at q = (1/11, 1/11, 0), ×4, 30 cm⁻¹, 4.0 km/s, 38 ps, 3.0%; branch 3 at q = (1/11, 0, 1/5), ×8, 31 cm⁻¹, 3.8 km/s, 19 ps, 3.0%. The modes nearest Γ also stand for the longer waves that the mesh misses, so their shares, and those of the lowest frequencies, depend on the mesh. The four-phonon rates are sampled at random, so the lifetime and share of a mode that is scattered mostly that way can be far off.", "It would be 60% higher without four-phonon scattering, the same with one isotope of each element, and the same by relaxation times, which treat every collision as resisting the flow. Tunnelling between modes gives 7% of it, or 0.16 W/(m K), which is left out of the shares of the heat above. Tunnelling isn't calculated again for any figure in grains, with one isotope or without four-phonon scattering. Our own correction for the longest sound waves, which phono3py's mesh samples poorly, gives 15% of the conductivity. In grains of 100 nm, whose walls scatter every phonon, it is 1.32 W/(m K), or 58% as much.", "At 600 K its phonons are strongly damped. Heat then also shifts their frequencies, which is left out, and can change the value by a third or more.", "A separate calculation of its harmonic spectrum, by frozen waves, found no imaginary mode at its own wavevectors."]}, "run_times": {"this_property": ["Drawing of randomly displaced supercells: 2 s on 4 vCPUs (AMD EPYC).", "r²SCAN single point, 144 runs: from 18 s (24 atoms, 32 k-points) to 82 s (40 atoms, 60 k-points) on 16 vCPUs, summing to 77 min.", "phono3py and FourPhonon, phonon Boltzmann transport with three-phonon scattering and randomly sampled four-phonon processes, after a fit of force constants to given forces (8 atoms, 1,210 three-phonon q-points): 3.3 min on 16 vCPUs (AMD EPYC).", "Together these used 21 vCPU-hours."]}}